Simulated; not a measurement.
{"conductor": "NiSi2 (fluorite)", "grain_boundary": "asymmetric 43.1° boundary (3 -15 5)/(13 -9 3) (Σ37)", "series": ["Asymmetric high-angle grain boundaries in NiSi2 (fluorite)", "The asymmetric 43.1° boundary (3 -15 5)/(13 -9 3) (Σ37) in cubic conductors"], "method_of_the_energies": "Plane-wave PAW DFT in our DFT code, at 0 K, without vibrations or spin–orbit coupling. The periodic cell has 282 atoms, and two boundaries about 16 Å apart, which an inversion makes alike. r²SCAN relaxed its atoms (to 0.015 eV/Å, on a coarser mesh, and without the program's test for saddles) and its third vector. The energies are single points on a mesh of 18 k-points in the whole zone, in a single layer along the normal, with a Gaussian smearing of 0.15 eV extrapolated to none, and with the search for lower electronic states on. Those in PBEsol and RPBE are on r²SCAN's structures, scaled evenly to each method's own bulk volume. The plane waves fade out smoothly around 480 eV in r²SCAN, 450 eV in PBEsol and 450 eV in RPBE. The boundary's energy is the excess over the perfect crystal, on the same k-points in the plane, so that much of their error cancels.", "method_of_the_resistance": "Landauer transmission at zero bias between two semi-infinite perfect crystals, from plane-wave PAW DFT in our DFT code, in r²SCAN, PBEsol and LAK (the meta-GGA of Lebeda, Aschebrock and Kümmel), all on one structure. The junction's potential comes from a slab of 410 atoms, with about 15 Å or more of each crystal, k-points that span 38 Å or more, a Gaussian smearing of 0.1 eV and no search for lower electronic states. Each crystal's potential comes from a bulk run of its own. The plane waves fade out smoothly around 480 eV in r²SCAN, 360 eV in PBEsol and 570 eV in LAK. The conductance per area, G, is averaged over the electrons' energies at 300 K, with the atoms at rest, and is summed over 50 inequivalent k-points in r²SCAN, on a fixed mesh of 12×8. With G₁ and G₂ the perfect crystals' ballistic conductances, the specific resistance is 1/G − (1/G₁ + 1/G₂)/2, a formula that takes the arriving electrons' directions to be randomised. 1 fΩ m² is 10⁻¹⁵ Ω m². The junction is one boundary of the periodic cell, cut midway to the next on each side, and not relaxed again. The program's second, refined self-consistent run was left out.", "structure_found_by": "Learned potentials only proposed the structures. 4 independent searches, and one more from their best, made 5,501 trials on the learned PET-MAD-XS, many with annealing, that varied the grains' slide and the boundary's number of atoms, and exchanged unlike atoms, at the crystal's own composition. The learned PET-MAD ranked the best, and another learned potential annealed the lowest again. r²SCAN relaxed 23 candidates, and this is the lowest that ended soundly, as the relaxation's mesh ranked them. No larger repeat was tried, and the search kept the boundary to a layer about 10 Å thick.", "tests": "These tests began from our usual meshes, which have a single layer of k-points along the normal. We tested one randomly drawn high-angle boundary in each of nine conductors, in r²SCAN. Grains about 1.7 times as thick changed the energy by at most 3%. Outside MoSi2, they changed the resistance by 4% in Cu and by under 2% in the rest. In six, 18 Å of each crystal in place of 11, and a finer sum over k-points, each changed the resistance by under 1%. MoSi2's changed by 7% with a longer slab and by 2% with a finer sum. Searches twice as long, from other seeds, changed the energy by at most 1.9% for eight boundaries in elemental metals and eight in compounds, but two of their resistances by 5 and 9%. For one boundary each in CoAl, RhAl, IrAl, NiSi and NiSi2, 22 Å of each crystal in place of 15 changed the resistance by at most 0.4%, though a crystal's potential had strayed by up to 0.5 eV. On 15 ordered grain boundaries in 11 conductors, 25 Å of each crystal in the slab changed the resistance by at most 0.5%. As a second code, SIESTA with TBtrans repeated 21 of our smaller general boundaries and faults in PBEsol, on the same structures and by the same formula. Of those, 9 had guests, and all were drawn at random. Our DFT code's whole resistance differed from SIESTA's by a median 0.9%, and by at most 19%.", "lab_check": "We found no usable measurement of the resistance of a boundary or fault in such a compound. On elemental metals' clean boundaries this method missed its lab check, as in earlier studies, since real polycrystals resisted up to several times as much. These energies haven't been compared with measurements.", "geometry": {"chosen": "At random, from the boundaries with unlike planes on the two sides that fit a small periodic cell, are turned by over 15° and lie over 10° from a symmetric one, leaving out those near Σ3 to Σ11. It stands for a general boundary, but isn't a draw from a real film's.", "lower grain": {"plane": "(3 -15 5)", "along_x": "[0 -1 -3]"}, "upper grain": {"plane": "(13 -9 3)", "along_x": "[0 -1 -3]"}, "disorientation_deg": 43.1, "that_smallest_equivalent_rotation's_axis_from_the_boundary's_normal_deg": 90, "sigma": 37, "largest_strain_of_either_grain_in_the_plane_percent": 0.0, "r²SCAN_lattice_constants_A": [5.386, 5.386, 5.386]}, "doubts": ["Some of these results are doubtful; see the notes after them."], "energy_J_m2": {"r²SCAN": 1.03, "PBEsol": 0.96, "RPBE": 0.85}, "resistance": {"r²SCAN": {"specific_resistance_fOhm_m2": 3.76, "conductance_per_fOhm_m2": 0.1786, "perfect_crystal's_ballistic_conductance_per_fOhm_m2": {"lower grain": 0.534, "upper grain": 0.552}, "percent_of_channels_reflected": {"lower grain": 66.6, "upper grain": 67.6}, "percent_that_must_reflect_for_want_of_a_channel_at_the_same_wavevector_of_this_cell": {"lower grain": 6.0, "upper grain": 9.0}, "change_in_the_resistance_on_every_other_k_point_percent": 0.4}, "PBEsol": {"specific_resistance_fOhm_m2": 3.14, "conductance_per_fOhm_m2": 0.2053, "perfect_crystal's_ballistic_conductance_per_fOhm_m2": {"lower grain": 0.569, "upper grain": 0.587}, "percent_of_channels_reflected": {"lower grain": 64.0, "upper grain": 65.1}, "percent_that_must_reflect_for_want_of_a_channel_at_the_same_wavevector_of_this_cell": {"lower grain": 6.0, "upper grain": 9.0}, "change_in_the_resistance_on_every_other_k_point_percent": 1.2}, "LAK": {"specific_resistance_fOhm_m2": 4.18, "conductance_per_fOhm_m2": 0.164, "perfect_crystal's_ballistic_conductance_per_fOhm_m2": {"lower grain": 0.516, "upper grain": 0.529}, "percent_of_channels_reflected": {"lower grain": 68.2, "upper grain": 69.0}, "percent_that_must_reflect_for_want_of_a_channel_at_the_same_wavevector_of_this_cell": {"lower grain": 7.0, "upper grain": 9.0}, "change_in_the_resistance_on_every_other_k_point_percent": -0.5}}, "its_range_across_methods_as_percent_of_their_mean": 28.2, "resistivity_that_one_such_boundary_across_a_line_every_10_nm_would_add_uOhm_cm": {"r²SCAN": 37.6, "PBEsol": 31.4, "LAK": 41.8}, "resistance_over_that_of_a_wall_that_scatters_every_electron_at_random": {"r²SCAN": 2.0, "PBEsol": 1.8, "LAK": 2.2}, "copper_by_the_same_methods": {"of": "the same boundary", "specific_resistance_fOhm_m2": {"r²SCAN": 0.206, "PBEsol": 0.205, "LAK": 0.211}, "this_one's_over_that": {"r²SCAN": 18, "PBEsol": 15, "LAK": 20}}, "another_form_of_this_boundary": {"about": "In r²SCAN, the highest form on which one of the searches ended, as the relaxation's mesh ranked them.", "energy_J_m2": 1.08, "specific_resistance_fOhm_m2": 3.43}, "the_boundary": {"about": "In r²SCAN, against the perfect crystal with as many atoms. An atom is disturbed if its dozen or so nearest neighbours lie, as a root mean square, over 0.23 Å from their places on either side, where one of the wrong element counts as missing.", "repeat's_area_A2": 116.7, "excess_volume_A3_per_A2": 0.3, "disturbed_atoms_per_nm2": 58.3, "thickness_of_their_layer_A": 9.2, "change_in_pairs_within_2.51_A_per_nm2": {"Si–Si": 6.9, "Si–Ni": -17.1, "Ni–Ni": 2.6}, "shortest_distances_A": {"Si–Si": {"here": 2.33, "in_the_bulk": 2.69}, "Si–Ni": {"here": 2.21, "in_the_bulk": 2.33}, "Ni–Ni": {"here": 2.43, "in_the_bulk": 3.81}}, "roomiest_hole's_distance_to_its_atoms_A": {"here": 2.52, "in_the_bulk": 2.33}}, "structure": {"repeat_in_the_plane_A": [[8.5162, 0.0, 0.0], [-0.8516, 13.7055, 0.0]], "lower_crystal": {"fills_the_heights_below_A": -0.042, "vectors_A": [[-8.5162, 0.0, 0.0], [0.8516, -13.7055, 0.0], [-2.5549, -2.8046, 0.3347]], "atoms_A": [["Ni", 4.258, 0.0, 0.0], ["Si", 2.555, 1.482, -0.586], ["Si", -0.852, 4.445, -1.757]]}, "atoms_between_A": [["Ni", 4.258, 0.0, 0.0], ["Si", 5.113, 9.597, 0.103], ["Si", -0.013, 1.317, 0.23], ["Ni", 0.87, 10.92, 0.353], ["Si", 2.555, 6.778, 0.403], ["Si", 5.104, 12.236, 0.588], ["Ni", 6.801, 8.106, 0.679], ["Si", -0.015, 3.95, 0.698], ["Si", 2.573, 9.446, 0.922], ["Ni", 4.241, 5.297, 0.998], ["Si", 5.941, 1.165, 1.084], ["Si", -0.005, 6.624, 1.22], ["Ni", 1.672, 2.477, 1.319], ["Si", 2.554, 12.083, 1.447], ["Si", 5.922, 3.796, 1.555], ["Ni", 6.789, 13.394, 1.649], ["Si", -0.02, 9.28, 1.763], ["Si", 3.373, 1.006, 1.911], ["Ni", 4.25, 10.634, 2.015], ["Si", 5.937, 6.483, 2.086], ["Si", -0.032, 11.924, 2.255], ["Ni", 1.705, 7.803, 2.288], ["Si", 3.384, 3.642, 2.396], ["Ni", 7.639, 4.952, 2.559], ["Si", 5.951, 9.149, 2.61], ["Si", 0.803, 0.848, 2.741], ["Si", 3.398, 6.337, 2.921], ["Ni", 5.056, 2.177, 2.985], ["Si", 5.934, 11.794, 3.174], ["Si", 0.801, 3.484, 3.231], ["Ni", 1.652, 13.084, 3.302], ["Si", 3.391, 9.005, 3.46], ["Si", 6.757, 0.702, 3.551], ["Si", 0.826, 6.113, 3.635], ["Ni", 7.635, 10.304, 3.647], ["Ni", 5.091, 7.551, 3.975], ["Si", 3.406, 11.635, 4.028], ["Si", 6.76, 3.372, 4.052], ["Si", 0.844, 8.845, 4.193], ["Ni", 2.533, 4.639, 4.25], ["Si", 4.183, 0.535, 4.425], ["Si", 6.743, 5.997, 4.467], ["Ni", -0.089, 1.856, 4.637], ["Si", 0.812, 11.422, 4.738], ["Si", 4.215, 3.149, 5.001], ["Ni", 5.085, 12.888, 5.034], ["Si", 1.591, 0.321, 5.21], ["Si", 6.741, 8.728, 5.277], ["Si", 4.204, 5.905, 5.335], ["Ni", 2.534, 9.967, 5.351], ["Ni", -0.088, 7.14, 5.385], ["Si", 1.591, 3.039, 5.693], ["Si", 6.555, 11.201, 5.752], ["Ni", 5.921, 4.478, 5.87], ["Si", 1.563, 5.684, 6.087], ["Si", 7.639, 0.271, 6.091], ["Si", 4.307, 8.596, 6.095], ["Ni", 3.186, 1.447, 6.32], ["Si", 1.521, 8.221, 6.565], ["Ni", -0.118, 12.325, 6.628], ["Si", 7.386, 2.811, 6.639], ["Si", 5.183, 0.414, 6.956], ["Si", 7.531, 5.707, 7.041], ["Ni", 3.267, 6.823, 7.136], ["Si", 1.953, 11.111, 7.22], ["Ni", 5.041, 2.704, 7.283], ["Ni", 0.616, 4.098, 7.43], ["Ni", 7.825, 7.987, 7.616], ["Si", 1.566, 13.554, 7.714], ["Si", 4.786, 5.055, 7.819], ["Si", -0.076, 10.108, 7.922], ["Si", 2.871, 2.985, 8.051], ["Si", 5.855, 9.267, 8.052], ["Ni", 6.71, 11.418, 8.448], ["Si", 7.585, 13.536, 8.48], ["Si", 2.274, 5.29, 8.493], ["Ni", 6.836, 1.492, 8.79], ["Si", 5.048, 12.927, 8.872], ["Si", 3.284, 8.296, 8.923], ["Si", 7.755, 3.699, 9.196], ["Si", 0.854, 7.908, 9.327], ["Ni", 1.742, 10.102, 9.445], ["Si", 2.572, 12.221, 9.464], ["Si", 5.25, 3.003, 9.537], ["Si", 6.842, 7.297, 9.616], ["Ni", 5.96, 5.167, 9.793], ["Ni", 1.667, -0.017, 10.013], ["Si", -0.065, 11.522, 10.02], ["Si", 2.437, 2.19, 10.197], ["Si", 4.257, 6.576, 10.347], ["Ni", 5.127, 8.741, 10.357], ["Si", 5.915, 10.877, 10.472], ["Si", -0.046, 1.555, 10.484], ["Si", 1.704, 5.831, 10.731], ["Ni", 0.773, 3.65, 10.909], ["Si", 5.969, 0.868, 10.936], ["Si", 3.434, 10.203, 10.967], ["Ni", 4.236, 12.422, 11.024], ["Si", 7.662, 5.199, 11.311], ["Ni", 0.002, 7.348, 11.396], ["Si", 0.832, 9.504, 11.482], ["Si", 3.385, 0.179, 11.58], ["Ni", 4.294, 2.338, 11.609], ["Si", 5.099, 4.516, 11.793], ["Si", 6.795, 8.795, 11.928], ["Ni", 7.633, 10.967, 12.092], ["Si", -0.023, 13.142, 12.101], ["Si", 2.56, 3.788, 12.274], ["Ni", 3.364, 5.97, 12.404], ["Si", 4.255, 8.129, 12.441], ["Si", 5.931, 12.471, 12.603], ["Ni", 7.631, 0.92, 12.603], ["Si", -0.06, 3.089, 12.872], ["Si", 1.687, 7.457, 12.97], ["Ni", 2.553, 9.624, 13.059], ["Si", 3.384, 11.795, 13.098], ["Si", 5.948, 2.415, 13.229], ["Ni", 6.771, 4.586, 13.418], ["Si", 7.637, 6.752, 13.445], ["Si", 0.842, 11.098, 13.639], ["Ni", 1.683, 13.282, 13.683], ["Si", 3.41, 1.739, 13.725], ["Si", 5.087, 6.063, 13.961], ["Ni", 5.927, 8.228, 14.037], ["Si", 6.785, 10.386, 14.147], ["Si", 0.814, 1.04, 14.241], ["Ni", 1.715, 3.187, 14.383], ["Si", 2.517, 5.373, 14.461], ["Si", 4.239, 9.708, 14.645], ["Ni", 5.079, 11.875, 14.697], ["Si", 6.783, 0.338, 14.729], ["Si", -0.007, 4.675, 14.945], ["Ni", 0.811, 6.857, 15.051], ["Si", 1.686, 9.017, 15.136], ["Si", 3.385, 13.365, 15.279], ["Ni", 5.097, 1.828, 15.326], ["Si", 5.929, 3.991, 15.468], ["Si", 7.632, 8.339, 15.616], ["Ni", -0.006, 10.499, 15.741], ["Si", 0.837, 12.674, 15.779], ["Si", 3.402, 3.3, 15.952], ["Ni", 4.236, 5.469, 16.035]], "upper_crystal": {"fills_the_heights_above_A": 16.077, "vectors_A": [[8.5162, 0.0, 0.0], [-0.8516, 13.7055, 0.0], [4.2581, -5.0271, 0.3347]], "atoms_A": [["Ni", 4.236, 5.469, 16.035], ["Si", 2.533, 6.951, 16.62], ["Si", -0.873, 9.914, 17.792]]}}, "notes_on_the_results": {"doubts": ["In r²SCAN another form, within 0.05 J/m² of this one, resists 9% less."]}, "run_times": ["r²SCAN relaxation of the bulk, in our DFT code (3 atoms): 10 s on 16 vCPUs (AMD EPYC).", "search for the boundary's low forms, on the learned potentials PET-MAD-XS and PET-MAD, 5 runs: 6,759 to 6,943 s each on 32 vCPUs (AMD EPYC).", "anneals by molecular dynamics, and relaxations with a learned potential, and not DFT, 3 runs (282 to 291 atoms): 553 to 761 s each on one shared H100.", "r²SCAN relaxation of a form of the boundary, in our DFT code, 23 runs (270 to 291 atoms): 13 to 28 s each on one H100.", "r²SCAN single points of the grains' perfect crystals, in our DFT code, 2 runs (3 atoms): 10 to 13 s each on one H100.", "r²SCAN single point of the bicrystal, in our DFT code, 2 runs (270 to 282 atoms): 84 to 91 s each on one H100.", "PBEsol relaxation of the bulk, in our DFT code (3 atoms): 11 s on one H200.", "PBEsol single point of the bicrystal, in our DFT code (282 atoms): 48 s on one H100.", "PBEsol single points of the grains' perfect crystals, in our DFT code (3 atoms): 11 s on one H100.", "RPBE relaxation of the bulk, in our DFT code (3 atoms): 7 s on one H200.", "RPBE single point of the bicrystal, in our DFT code (282 atoms): 38 s on one H100.", "RPBE single points of the grains' perfect crystals, in our DFT code (3 atoms): 13 s on one H100.", "r²SCAN transmission in our DFT code, 2 runs (404 to 410 atoms): 228 to 230 s each on one H100.", "PBEsol transmission in our DFT code (410 atoms): 162 s on one H100.", "LAK transmission in our DFT code (410 atoms): 277 s on one H100."]}